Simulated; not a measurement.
{"formula": "CuRuBr6", "space_group": "C2/m", "property": "refractive index and optical absorption", "method": {"name": "r²SCAN+rVV10 by independent particles, moved to HSE06's gap, without excitons, local fields, phonons or spin–orbit coupling", "program": "dft", "known_error": "We have no test on magnets, and in our tests on 54 other crystals with direct gaps over 1.2 eV, it missed the refractive index measured below the gap by 3% on average."}, "notes": ["In a magnet one shift for all transitions is crude, and those within an ion's own shell, which colour many such crystals, are missing. Its magnetic order, with its orbitals, has less symmetry than the given structure, and so adds to any difference between polarisations. Domains, or warmth, would average that part out. Local fields would lower the index and the absorption most for light polarised perpendicular to its layers. In our tests on four layered semiconductors, that index less the one within the layers was 0.2 to 0.6 too high, so a large birefringence may be half the real one, and a small one many times too small or of the wrong sign.", "The onsets share the error of HSE06's gap. In our tests on 44 magnetic insulators of 3d metals, HSE06 missed the measured gap, mostly an edge of absorption, by 0.7 eV on average, and was usually too wide.", "The remaining notes are on the crystal's structure and ground state.", "r²SCAN binds monovalent Cu in halides too weakly against divalent Cu and the metal, by 0.3 to 0.5 eV for each Cu atom in our tests against measurement. So it makes the real CuCl, CuBr and CuI unstable, and halides with less Cu too stable.", "Without a U, the gap in r²SCAN+rVV10 of a compound with moments on an open d shell can be several times too narrow.", "r²SCAN+rVV10 can choose the wrong magnetic order, or give one to a crystal that really has none."], "caution": "The crystal's structure or ground state is in some doubt; see the notes after the results.", "structure": {"cell": {"a": 6.542, "b": 10.814, "c": 7.188, "beta": 123.1}, "sites": [["Cu", "2a", 0, 0, 0], ["Ru", "2c", 0, 0, 0.5], ["Br", "4i", 0.4417, 0, 0.7205], ["Br", "8j", 0.0026, 0.156, 0.2422]], "relaxed_in": "r²SCAN+rVV10", "starting_structure": "a calculated one from the Alexandria database"}, "values": {"refractive_index_at_long_wavelengths": 2.77, "electronic_permittivity": 7.65, "refractive_index_at_589_nm": 2.38, "refractive_index_at_589_nm_by_polarisation": {"at 4° from c": 2.16, "along b": 2.41, "nearly perpendicular to the bc plane": 2.61}, "birefringence_at_long_wavelengths": 0.456, "birefringence_at_589_nm": 0.449, "abbe_number": null, "onset_of_direct_absorption_at_1_per_μm_eV": 1.47, "onset_above_band_gap_eV": 0.03, "onset_of_direct_absorption_at_10_per_μm_eV": 1.56, "direct_absorption_at_589_nm_per_μm": 28, "efficiency_of_an_ideal_solar_cell_0.5_μm_thick_by_direct_absorption_percent": 31.7}, "ground_state": {"method": "r²SCAN+rVV10", "program": "dft", "energy_above_hull_meV_per_atom": 3, "magnetic_order": "antiferromagnetic"}, "notes_on_the_results": {"notes": ["Every transition is moved up by 0.71 eV, which makes the least direct gap 1.45 eV, as in HSE06. That is also its band gap, to within 0.02 eV.", "The transition across r²SCAN+rVV10's least direct gap is forbidden or nearly so: its Kane energy 2|p|²/m is under 0.01 eV. The first transition at that point whose mean Kane energy is 1 eV or more lies 2.02 eV higher.", "Some polarisation reaches 1 per μm at 1.46 eV, and at 1.58 eV all of them do, a spread of 0.12 eV. The first polarisation lies at 48° from a and the last at 9° from c, 84° apart.", "Up to 8 eV, the mean ε₂, smoothed by 0.1 eV, has peaks of 9.3 at 1.8 eV, 6.8 at 3.5 eV and 2.8 at 6.6 eV.", "Light of 589 nm lies above the direct gap, so the index there is the real part of a complex one, which we haven't tested and which can change fast with the wavelength. The mean index doesn't rise from 656 nm to 486, where it is 2.89 and 2.18, so it has no Abbe number.", "Sunlight (AM1.5G) offers 31.2 mA/cm² above the band gap of 1.44 eV, of which a film 500 nm thick on a mirror, with no reflection at its front, absorbs 30.1. With only the radiative loss of a perfect absorber with that gap, a film's efficiency would be 31.7%.", "The remaining notes are on the crystal's structure and ground state.", "The ground state leaves out spin–orbit coupling, which is strong on Ru, and can change or remove the moments, and with them the order and any gap."]}, "run_times": {"this_property": ["HSE06 single point with band energies (32 atoms, 12 k-points, bands at 8 k-points, spin-polarised): 1.8 min on 32 vCPUs (Intel Xeon).", "r²SCAN+rVV10 single point with independent-particle optics (32 atoms, 48 k-points, 326 bands, k·p interpolation between the k-points, spin-polarised): 3.1 min on 16 vCPUs (Intel Xeon).", "r²SCAN+rVV10 single point with independent-particle optics (32 atoms, 48 k-points, 1 k-point for the optics, 68 empty bands, spin-polarised): 2.6 min on 16 vCPUs (Intel Xeon).", "Together these used 2.5 vCPU-hours."]}}